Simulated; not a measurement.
{"formula": "Ca3SiN3H", "space_group": "C2/c", "property": "effective masses", "method": {"name": "r²SCAN without spin–orbit coupling or phonons, as the bare bands' conductivity masses, averaged over each edge's carriers at 300 K", "program": "The DFT code and BoltzTraP2 26.3.1", "known_error": "We have no test on bands as narrow as its holes', whose masses depend strongly on the functional, and whose real carriers often hop as small polarons, while in our tests the electrons' masses of 12 semiconductors were 8% off HSE06's."}, "notes": ["A carrier's mass is the harmonic mean over directions.", "The distance to the next band is the least at one k-point, among the states within 0.1 eV of the edge.", "Coordinates of k are in the reciprocal axes of the conventional cell.", "The remaining notes are on the crystal's structure and ground state.", "The gap in r²SCAN is typically 20 to 30% too narrow, by our tests."], "structure": {"cell": {"a": 5.224, "b": 10.411, "c": 16.331, "beta": 91.37}, "sites": [["Ca", "8f", 0.2352, 0.0103, 0.313], ["Ca", "8f", 0.2349, 0.3142, 0.8694], ["Ca", "8f", 0.2403, 0.3934, 0.4749], ["Si", "8f", 0.2365, 0.3032, 0.3105], ["N", "4e", 0, 0.2297, 0.25], ["N", "4e", 0, 0.7926, 0.25], ["N", "8f", 0.1977, 0.4658, 0.3352], ["N", "8f", 0.2366, 0.2943, 0.6027], ["H", "8f", 0.2354, 0.1041, 0.9702]], "relaxed_in": "r²SCAN", "starting_structure": "a calculated one from the Open Quantum Materials Database"}, "values": {"electron_mass_mₑ": 1.6, "electron_masses_by_direction_mₑ": {"along a": 0.73, "along b": 2.5, "along c": 5.8}, "electron_density_of_states_mass_mₑ": 2.6, "effective_density_of_conduction_states_at_300_K_per_cm3": 1.1e+20, "conduction_bottom_at": "near k = (0.55, 0, 0.13)", "distance_to_the_next_conduction_band_eV": 0.0, "hole_mass_mₑ": 5.3, "hole_masses_by_direction_mₑ": {"at 34° from [10−1]": 2.9, "at 21° from [101]": 8.2, "along b": 10}, "hole_density_of_states_mass_mₑ": 6.5, "effective_density_of_valence_states_at_300_K_per_cm3": 4.2e+20, "valence_top_at": "near k = (0.12, 1, −0.11)", "distance_to_the_next_valence_band_eV": 0.0}, "ground_state": {"method": "r²SCAN", "program": "dft", "energy_above_hull_meV_per_atom": 0, "magnetic_order": "none"}, "run_times": {"this_property": ["r²SCAN single point with band energies, 6 runs (32 atoms, 24 k-points): from 8 s (bands at 39 k-points) to 88 s (bands at 320 k-points) on 16 vCPUs, summing to 5.0 min.", "r²SCAN single point with band energies (32 atoms, 24 k-points, bands at 2 k-points): 19 s on 4 vCPUs (Intel Xeon).", "BoltzTraP2, band interpolation and Boltzmann transport (32 atoms, 10 bands, 524 irreducible k-points): 14 s on 4 vCPUs (AMD EPYC).", "Together these used 82 vCPU-minutes."]}}